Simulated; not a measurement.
{"formula": "YAu4Zn2", "space_group": "I4/mmm", "property": "Mössbauer parameters", "of": {"nucleus": "197Au"}, "method": {"name": "r²SCAN", "program": "dft", "known_error": "Those of linear gold(I) were 11 to 38% too small, and those of square-planar gold(III) up to 1.9 mm/s off, most of all where the measured one is near zero."}, "notes": ["Spin–orbit coupling is left out, which can move the gradients at and beside Au. In our tests it moved some heavy elements' by next to nothing, and Bi's in Bi₂Se₃ by over half.", "Where the asymmetry is near 1, the signs and Vzz's axis say little.", "The line was fitted to shifts from −1.47 to +2.45 mm/s, so one outside that range may be further off."], "structure": {"cell": {"a": 6.925, "c": 5.275}, "sites": [["Y", "2a", 0, 0, 0], ["Au", "8h", 0.2997, 0.2997, 0], ["Zn", "4d", 0, 0.5, 0.25]], "relaxed_in": "r²SCAN", "starting_structure": "a calculated one from the Alexandria database"}, "values": {"sites": {"Au": {"isomer_shift_mm_per_s": null, "quadrupole_splitting_mm_per_s": 1.41, "Vzz_1e21_V_per_m2": 11.5, "asymmetry": 0.99}}}, "ground_state": {"method": "r²SCAN", "program": "dft", "energy_above_hull_meV_per_atom": 0, "magnetic_order": "none"}, "notes_on_the_results": {"notes": ["The parameters are for atoms at rest. Velocities are for the γ ray of 77.3 keV. The splitting has the sign of eQVzz, for the ground level's tabulated quadrupole moment Q of +547 mb (Stone, IAEA, INDC(NDS)-0833, 2021).", "At Au the isomer shift comes out as +3.27 mm/s.", "At Au the asymmetry is so near 1 that the quadrupole splitting and Vzz have no sign.", "By Löwdin's projections in the DFT code, Au's d orbitals hold 9.71 electrons, and dxy + dx²−y² − (dxz + dyz)/2 − dz² is 0.00, with z along the axis of Vzz. These counts move charge from anions to cations, so they compare only between sites with like neighbours, and to about 0.03 electron. A positive imbalance makes Vzz more positive, but uneven p orbitals, which aren't counted, often outweigh it.", "The isomer shift is against a source in Pt, from the density at the nucleus by a straight line that is fitted to the measured shifts of 12 sites. It misses those by nearly a fifth of their range, so the shift isn't given as a value."]}, "run_times": {"this_property": ["r²SCAN single point with electric field gradients (7 atoms, 16×16×16 k-mesh): 52 s on 4 vCPUs (Intel Xeon).", "r²SCAN single point with electric field gradients on a coarser k-mesh as a check (7 atoms, 1,536 k-points): 25 s on 4 vCPUs (Intel Xeon).", "r²SCAN single point (7 atoms, 720 k-points): 17 s on 4 vCPUs (AMD EPYC).", "Together these used 6.3 vCPU-minutes."]}}